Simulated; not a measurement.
{"material": "amorphous SiO₂/largely crystalline HfO₂ with an oxide layer of 50% Ba and 50% Y", "family": "dipole layers between amorphous silica and largely crystalline hafnia", "design": {"dopant": "Y", "codopant": "Ba", "share": 50}, "added_cations_1e14_per_cm2": {"Ba": 3.63, "Y": 3.63}, "method": "Learned potentials made this structure. NEP89 quenched the two films, and PET-MAD relaxed them, and then, with every mass set to 25 u, melted the middle of the stack at 5000 K, held it at 3200 K for 4.5 ps, cooled it to 1400 K in 9 ps and then to 100 K, and relaxed it. r²SCAN at 500 eV (PAW, Γ point, dipole correction) then relaxed it for up to 12 steps, towards 0.12 eV/Å. Atoms tagged 0 stayed where the potentials put them, and those tagged 2 moved as one body. The undoped stacks' and crystalline oxides' values were calculated beforehand in the DFT code, with the same PAW files. A threshold shift is the vacuum step of a blank, which is the same stack with a layer of HfO₂, less this stack's.", "check_against_measurements": "This method missed its check: for six elements, differences between mean shifts were 0.32 V off, where 0.25 was allowed and predicting no change gives 0.44. That supports a large change's direction, and not its size. The other quantities are unchecked. No measured shift was compared for Ba. Measured with Y alone, in other stacks: −0.14 V for 0.1 nm of its oxide, and −0.22 V for 0.7 nm (Zheng et al., IEEE Transactions on Electron Devices, 2022).", "limits": "There is no silicon channel, gate metal or fixed charge, and the layer was put at the interface by hand. The potentials have no explicit long-range electrostatics. PET-MAD's energies favour large dipoles more than r²SCAN's do, so it probably exaggerates differences between layers. The slab's free faces can set its gap. The melt's height is fixed by an assumed volume for each oxide, which the added thickness mostly repeats.", "note": "This is one small glass. Its step scatters from glass to glass by 0.6 to 1.2 V, depending on the layer, so only the mean of many is a prediction. A state's shares are as the DFT code divides it among the atoms, and another division would give other shares.", "zero_of_the_shifts": "The blank only adds HfO₂ to HfO₂, which should shift nothing, yet its vacuum step lies 0.26 ± 0.05 V from that of the stack with no layer, for an unknown cause. So the zero of these shifts is unsure by about that much, and those from the blank were mostly more negative than the measured ones.", "threshold_shift_of_all_cells_V": {"mean": -1.091, "standard_error": 0.063, "cells": 128, "mean_from_the_stack_with_no_layer": -0.827}, "r2SCAN": {"vacuum_step_hafnia_less_silica_eV": -0.668, "slab_gap_eV": 4.063, "highest_filled_state_shares": {"O": 0.95, "Si": 0.0, "Hf": 0.04, "Y": 0.0, "Ba": 0.0}, "lowest_empty_state_shares": {"O": 0.59, "Si": 0.05, "Hf": 0.21, "Y": 0.1, "Ba": 0.05}, "threshold_shift_V": -1.331, "largest_force_left_eV_per_angstrom": 0.073, "dopants": {"Ba": {"effective_coordination_number": 6.37, "oxygen_bond_angstrom": 2.782, "share_of_its_oxygens_on_Si": 0.52, "share_of_its_oxygens_on_Hf": 0.57}, "Y": {"effective_coordination_number": 3.94, "oxygen_bond_angstrom": 2.155, "share_of_its_oxygens_on_Si": 0.76, "share_of_its_oxygens_on_Hf": 0.29}}, "Si_O_Si_bridges": 40, "oxygens_on_one_Si": 16, "O_O_bonds": 0}, "HSE06_on_that_structure": {"vacuum_step_hafnia_less_silica_eV": -0.781, "slab_gap_eV": 5.116}, "structure_from_the_learned_potentials": {"cell_angstrom": [10.5, 10.5, 29.0], "elements": "O O O O Si O O Si O O O Si O O Si O O Si O O O O O O O O O O Si O Si O Si O O Si O Si O O O O Si O Si O O Si O O Si Si Si O O Si O O O O O Si Si O Si Si O Si Si Si O O O O O O O O O O O Hf Hf O Hf Hf O O O O O O O O O O O O O Hf O Hf O Hf O O O Hf O O O O Hf O O O O O Hf O Hf O Hf Hf Hf Hf Hf Hf Hf Hf O O O Hf Hf O O Hf O O O Hf O Hf Y O Ba O O Ba Y O O Ba O O Y Y Ba O O O", "tags": "101111010100111100110011010010011000100010010101010101110000000101001001112111112221212111222121222222121211122211112212112111112122122222221112111111111111111111", "positions_angstrom": [[1.131, 2.054, 9.616], [8.316, 8.392, 5.215], [4.03, 3.545, 11.439], [0.848, 0.534, 12.621], [2.736, 2.883, 15.118], [9.794, 7.7, 11.694], [6.318, 6.711, 5.037], [4.73, 3.456, 9.98], [1.421, 1.264, 5.291], [6.579, 0.414, 10.323], [6.534, 1.057, 5.716], [5.37, 5.598, 5.728], [4.426, 9.593, 10.168], [4.128, 4.773, 9.168], [7.121, 0.511, 11.922], [1.13, 4.453, 10.877], [9.181, 1.003, 5.357], [1.27, 0.757, 8.588], [8.795, 0.285, 12.052], [3.252, 3.873, 16.316], [0.269, 9.429, 5.491], [5.67, 9.144, 5.523], [6.35, 10.031, 12.926], [3.478, 7.376, 9.065], [2.613, 5.385, 7.332], [7.212, 7.403, 11.656], [7.86, 4.992, 7.893], [8.038, 2.604, 7.073], [5.993, 6.587, 12.338], [3.978, 0.631, 5.492], [2.709, 4.539, 5.947], [8.853, 6.019, 9.963], [3.817, 8.098, 10.5], [3.137, 3.019, 6.245], [5.168, 0.045, 7.789], [8.206, 8.943, 8.116], [1.184, 9.956, 9.466], [0.126, 0.5, 5.874], [1.202, 4.577, 5.355], [2.591, 0.856, 7.661], [3.811, 1.709, 14.914], [9.595, 8.329, 7.537], [6.825, 8.054, 5.798], [4.687, 6.932, 11.347], [2.78, 1.459, 6.16], [4.416, 1.789, 9.639], [8.992, 4.563, 5.553], [8.554, 7.443, 10.756], [10.44, 6.802, 5.563], [6.314, 3.544, 9.847], [10.389, 5.257, 6.036], [9.94, 1.298, 12.71], [3.793, 6.082, 8.172], [9.568, 1.942, 14.141], [9.452, 3.593, 9.58], [10.161, 2.002, 15.693], [3.939, 5.173, 5.06], [8.042, 10.459, 7.55], [7.034, 8.044, 7.427], [0.086, 0.824, 7.486], [4.993, 6.322, 7.129], [9.786, 8.22, 5.922], [7.77, 4.099, 6.543], [8.296, 8.683, 9.701], [9.235, 4.966, 8.762], [5.197, 0.358, 9.405], [6.305, 4.276, 5.885], [5.329, 0.082, 6.166], [0.318, 3.178, 10.432], [7.97, 1.132, 6.438], [10.423, 5.112, 7.67], [2.554, 8.278, 11.445], [4.632, 3.628, 20.224], [9.718, 1.758, 18.528], [5.738, 7.125, 23.909], [9.711, 7.089, 20.325], [7.218, 3.544, 20.031], [4.808, 2.058, 18.046], [4.688, 0.208, 20.334], [7.137, 0.134, 16.179], [8.501, 1.873, 22.147], [1.781, 8.87, 23.535], [4.367, 0.122, 22.436], [1.284, 2.29, 15.664], [9.615, 3.623, 22.436], [6.091, 5.315, 19.775], [5.779, 5.368, 21.953], [10.083, 3.746, 20.15], [9.322, 8.893, 18.262], [4.74, 5.41, 18.281], [8.18, 7.119, 23.962], [2.928, 0.121, 23.96], [3.252, 5.372, 22.148], [9.423, 3.3, 16.377], [0.488, 7.123, 23.907], [2.096, 2.416, 18.81], [5.738, 3.621, 23.911], [0.53, 8.869, 21.95], [2.929, 3.621, 23.963], [1.78, 5.371, 23.535], [8.18, 0.12, 23.96], [7.033, 8.87, 23.537], [1.64, 7.463, 19.518], [1.781, 1.869, 23.536], [4.566, 7.047, 20.354], [0.529, 5.372, 21.949], [1.484, 10.325, 19.222], [0.19, 8.922, 19.801], [9.907, 0.543, 16.292], [3.252, 1.872, 22.147], [8.503, 8.87, 22.146], [8.5, 5.372, 22.145], [8.299, 7.044, 17.999], [6.954, 7.307, 19.471], [2.422, 6.582, 13.827], [9.74, 0.09, 20.433], [8.179, 3.622, 23.963], [5.779, 1.863, 21.954], [3.389, 6.95, 18.623], [0.528, 1.862, 21.951], [3.562, 3.636, 18.396], [7.399, 5.16, 18.116], [7.031, 1.869, 23.538], [5.671, 8.966, 19.822], [3.811, 7.272, 14.948], [0.526, 5.606, 19.81], [0.65, 1.579, 19.828], [8.708, 3.591, 18.493], [4.366, 3.622, 22.44], [6.008, 1.812, 19.652], [2.929, 7.121, 23.961], [5.78, 8.869, 21.953], [2.873, 6.969, 16.653], [9.617, 0.122, 22.434], [7.032, 5.371, 23.538], [3.252, 8.871, 22.146], [0.488, 3.623, 23.905], [4.367, 7.123, 22.437], [5.739, 0.122, 23.909], [0.488, 0.121, 23.907], [7.372, 2.122, 17.97], [8.423, 0.272, 17.703], [6.99, 10.411, 19.243], [9.617, 7.122, 22.434], [0.668, 9.237, 11.352], [6.415, 5.061, 12.44], [3.646, 1.098, 12.432], [4.308, 9.118, 15.15], [4.433, 8.668, 18.3], [6.297, 2.501, 15.65], [7.659, 3.719, 11.369], [9.907, 5.606, 18.094], [6.882, 2.035, 12.42], [3.124, 0.137, 17.226], [5.586, 7.066, 13.856], [2.392, 3.706, 13.775], [2.711, 5.128, 12.142], [6.536, 9.023, 14.914], [0.933, 5.312, 15.96], [9.932, 2.613, 11.717], [7.626, 7.624, 16.299], [2.166, 5.135, 18.765]]}, "structure_after_r2SCAN": {"cell_angstrom": [10.5, 10.5, 29.0], "elements": "O O O O Si O O Si O O O Si O O Si O O Si O O O O O O O O O O Si O Si O Si O O Si O Si O O O O Si O Si O O Si O O Si Si Si O O Si O O O O O Si Si O Si Si O Si Si Si O O O O O O O O O O O Hf Hf O Hf Hf O O O O O O O O O O O O O Hf O Hf O Hf O O O Hf O O O O Hf O O O O O Hf O Hf O Hf Hf Hf Hf Hf Hf Hf Hf O O O Hf Hf O O Hf O O O Hf O Hf Y O Ba O O Ba Y O O Ba O O Y Y Ba O O O", "tags": "101111010100111100110011010010011000100010010101010101110000000101001001112111112221212111222121222222121211122211112212112111112122122222221112111111111111111111", "positions_angstrom": [[1.207, 2.115, 9.503], [8.316, 8.392, 5.215], [4.053, 3.525, 11.438], [0.892, 0.55, 12.635], [2.556, 3.182, 14.775], [9.923, 7.68, 11.586], [6.318, 6.711, 5.037], [4.769, 3.477, 9.996], [1.421, 1.264, 5.291], [6.749, 0.557, 10.17], [6.534, 1.057, 5.716], [5.37, 5.598, 5.728], [4.7, 9.588, 10.082], [4.118, 4.801, 9.202], [7.24, 0.588, 11.773], [1.116, 4.593, 10.528], [9.181, 1.003, 5.357], [1.27, 0.757, 8.588], [8.899, 0.37, 11.878], [3.06, 4.262, 15.89], [0.269, 9.429, 5.491], [5.67, 9.144, 5.523], [6.438, 10.047, 12.678], [3.483, 7.389, 9.076], [2.613, 5.385, 7.332], [7.348, 7.373, 11.763], [7.86, 4.992, 7.893], [8.038, 2.604, 7.073], [6.039, 6.613, 12.34], [3.978, 0.631, 5.492], [2.709, 4.539, 5.947], [8.83, 5.98, 9.988], [3.998, 8.168, 10.441], [3.137, 3.019, 6.245], [5.168, 0.045, 7.789], [8.206, 8.943, 8.116], [1.176, 9.996, 9.523], [0.126, 0.5, 5.874], [1.202, 4.577, 5.355], [2.591, 0.856, 7.661], [3.698, 2.075, 14.584], [9.595, 8.329, 7.537], [6.825, 8.054, 5.798], [4.837, 6.955, 11.224], [2.78, 1.459, 6.16], [4.513, 1.833, 9.587], [8.992, 4.563, 5.553], [8.605, 7.44, 10.754], [10.44, 6.802, 5.563], [6.347, 3.655, 9.873], [10.389, 5.257, 6.036], [10.02, 1.377, 12.574], [3.793, 6.082, 8.172], [9.499, 2.15, 13.88], [9.421, 3.548, 9.493], [10.059, 2.277, 15.426], [3.939, 5.173, 5.06], [8.042, 10.459, 7.55], [7.034, 8.044, 7.427], [0.086, 0.824, 7.486], [4.993, 6.322, 7.129], [9.786, 8.22, 5.922], [7.77, 4.099, 6.543], [8.257, 8.649, 9.696], [9.235, 4.966, 8.762], [5.326, 0.428, 9.356], [6.305, 4.276, 5.885], [5.329, 0.082, 6.166], [0.36, 3.234, 10.262], [7.97, 1.132, 6.438], [10.423, 5.112, 7.67], [2.852, 8.588, 11.467], [4.483, 4.018, 19.764], [9.614, 2.163, 18.093], [5.58, 7.516, 23.436], [9.571, 7.46, 19.836], [7.071, 3.929, 19.616], [4.69, 2.456, 17.585], [4.509, 0.578, 19.842], [6.986, 0.44, 15.872], [8.342, 2.264, 21.674], [1.622, 9.261, 23.062], [4.209, 0.513, 21.963], [1.187, 2.51, 15.425], [9.456, 4.014, 21.963], [5.944, 5.695, 19.321], [5.621, 5.759, 21.48], [9.947, 4.137, 19.715], [9.196, 9.247, 17.851], [4.613, 5.795, 17.804], [8.022, 7.51, 23.488], [2.77, 0.512, 23.487], [3.093, 5.763, 21.675], [9.294, 3.617, 15.981], [0.329, 7.514, 23.434], [1.985, 2.803, 18.396], [5.58, 4.012, 23.438], [0.372, 9.26, 21.477], [2.77, 4.012, 23.49], [1.622, 5.762, 23.062], [8.021, 0.511, 23.486], [6.874, 9.261, 23.064], [1.511, 7.848, 19.018], [1.622, 2.26, 23.062], [4.379, 7.454, 19.87], [0.37, 5.763, 21.476], [1.356, 10.713, 18.781], [0.079, 9.304, 19.352], [9.786, 0.808, 15.992], [3.093, 2.263, 21.674], [8.344, 9.261, 21.673], [8.342, 5.763, 21.672], [8.229, 7.383, 17.664], [6.811, 7.675, 19.068], [2.211, 6.784, 13.354], [9.588, 0.472, 19.948], [8.021, 4.014, 23.49], [5.62, 2.254, 21.48], [3.262, 7.326, 18.112], [0.37, 2.253, 21.478], [3.432, 4.021, 17.94], [7.273, 5.53, 17.708], [6.873, 2.26, 23.064], [5.519, 9.335, 19.361], [3.559, 7.665, 14.408], [0.42, 5.987, 19.35], [0.533, 1.961, 19.389], [8.572, 3.966, 18.098], [4.207, 4.013, 21.966], [5.857, 2.19, 19.217], [2.77, 7.512, 23.488], [5.621, 9.26, 21.48], [2.703, 7.397, 16.136], [9.459, 0.513, 21.961], [6.873, 5.762, 23.064], [3.093, 9.262, 21.673], [0.33, 4.014, 23.432], [4.208, 7.514, 21.963], [5.58, 0.513, 23.436], [0.329, 0.512, 23.434], [7.248, 2.477, 17.589], [8.303, 0.627, 17.382], [6.847, 10.781, 18.876], [9.459, 7.513, 21.961], [0.815, 9.222, 11.428], [6.442, 5.082, 12.526], [3.762, 0.864, 12.398], [4.075, 9.531, 14.49], [4.382, 9.008, 17.748], [6.219, 2.884, 15.253], [7.719, 3.799, 11.369], [9.796, 5.941, 17.654], [6.954, 2.079, 12.342], [3.005, 0.52, 16.843], [5.455, 7.186, 13.76], [2.045, 3.957, 13.465], [2.683, 5.168, 11.839], [6.409, 9.262, 14.735], [0.732, 5.67, 15.448], [10.109, 2.681, 11.594], [7.599, 7.91, 15.932], [2.056, 5.525, 18.311]]}, "run_times": ["melt and quench of 2 cells with the learned potential PET-MAD, 64 runs (162 atoms): 2,029 to 4,530 s each on 4 vCPUs (AMD EPYC, Intel Xeon).", "r²SCAN relaxation, 128 runs (162 atoms): 105 to 1,453 s each on 16 vCPUs (AMD EPYC, Intel Xeon).", "HSE06 single point, 4 runs (162 atoms): 361 to 460 s each on 16 vCPUs (AMD EPYC)."]}